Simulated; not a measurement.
{"formula": "Mo2BC", "space_group": "Cmcm", "property": "relaxed structure and ground state", "method": {"name": "PBE+D3", "program": "dft", "in_general": "The crystal is relaxed with density functional theory in a plane-wave PAW code, using PBE+D3, with spin. That is PBE, a GGA functional, with the D3(BJ) correction for dispersion forces. DFT starts from a learned potential's guess (PET-MAD or PET-OMat) where that lies near the starting structure, and from the starting structure too where the guess goes far. A few collinear magnetic orders are tried wherever a moment survives, and the relaxation keeps the starting symmetry unless such an order lowers it. All this is at 0 K, for perfectly ordered crystals, without zero-point energy, spin–orbit coupling or a Hubbard U."}, "structure": {"cell": {"a": 3.08, "b": 17.344, "c": 3.045}, "sites": [["Mo", "4c", 0, 0.072, 0.25], ["Mo", "4c", 0, 0.3149, 0.25], ["B", "4c", 0, 0.4718, 0.25], ["C", "4c", 0, 0.1915, 0.25]], "relaxed_in": "PBE+D3", "starting_structure": "a calculated one from the Materials Project", "before_relaxation": {"space_group": "Cmcm", "cell": {"a": 3.115, "b": 17.541, "c": 3.077}, "sites": [["Mo", "4c", 0, 0.0719, 0.25], ["Mo", "4c", 0, 0.3145, 0.25], ["B", "4c", 0, 0.4721, 0.25], ["C", "4c", 0, 0.1912, 0.25]]}}, "values": {"volume_Å3_per_atom": 10.17, "density_g_per_cm3": 8.77, "formation_energy_eV_per_atom": -0.312, "band_gap_eV": 0.0, "magnetic_order": "none"}, "notes_on_the_results": {"notes": ["Relaxed Mo₂BC: space group Cmcm, 8 atoms in the primitive cell, 10.17 Å³ per atom, 8.77 g/cm³", "Neighbours: Mo1 has 1 C at 2.07 Å, 6 B (4 at 2.29 and 2 at 2.32 Å) and 10 Mo (6 at 2.92, 2 at 3.05 and 2 at 3.08 Å). Mo2 has 5 C (1 at 2.14 and 4 at 2.17 Å), 1 B at 2.72 Å and 12 Mo at 2.92 to 3.12 Å [MoC₅B octahedron, uneven bonds]. B has 2 B at 1.81 Å (114° apart) and 7 Mo (4 at 2.29, 2 at 2.32 and 1 at 2.72 Å). C has 6 Mo (1 at 2.07, 1 at 2.14 and 4 at 2.17 Å).", "Formation energy: −0.312 eV per atom, from bcc Mo (space group Im-3m), α-rhombohedral B (space group R-3m) and graphite (space group P6_3/mmc).", "Magnetism: no moments. No lower state came from starting with parallel or opposed spins.", "Band gap (PBE+D3): none, so it is a metal. The density of states at the Fermi level, averaged over about 0.1 eV, is 0.36 per eV per atom."]}, "run_times": {"this_calculation": ["PBE+D3 single point, 10 runs: from 4 s (8 atoms, 480 k-points, light settings) to 12 s (16 atoms, 192 k-points, spin-polarised, light settings) on 4 vCPUs (AMD EPYC), summing to 72 s.", "PBE+D3 single point, 3 runs (16 atoms, spin-polarised, light settings): from 5 s (196 k-points) to 6 s (240 k-points) on 16 vCPUs (AMD EPYC), summing to 17 s.", "PBE+D3 relaxation (8 atoms, 560 k-points, 6 steps): 8 s on 4 vCPUs (AMD EPYC).", "PBE+D3 relaxation (8 atoms, 1,056 k-points, 4 steps): 12 s on 16 vCPUs (Intel Xeon).", "PBE+D3 single point with band energies (8 atoms, 640 k-points, bands at 456 k-points): 10 s on 4 vCPUs (AMD EPYC).", "s-dftd3, D3 dispersion energies at several volumes (8 atoms): 1 s on 4 vCPUs (AMD EPYC).", "Together these used 14 vCPU-minutes."]}}